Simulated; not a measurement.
{"formula": "Pb3Zr2TiO9", "space_group": "P3m1", "property": "piezoelectric response", "method": {"name": "r²SCAN, from the Berry phases and stresses of strained cells, the Born charges and the vibrations at Γ, at 0 K", "program": "dft", "known_error": "In our tests of r²SCAN on three crystals like wurtzite, d₃₃ was 2 to 20% from the measured one, and a soft crystal's coefficients, or those whose electrons' and atoms' parts largely cancel, can be much further off."}, "notes": ["The coefficients are the independent ones of one domain, in Voigt's notation, with x along a and y in the plane of a and b. e is for a held strain, and d for a free crystal. Both change sign in the inverted crystal.", "The values leave out spin–orbit coupling.", "The remaining notes are on the crystal's structure and ground state.", "In a wide-gap oxide of Ti, V, Nb, Ta, Mo or W, the gap in r²SCAN is typically 0 to 15% below the measured edge of absorption, by our tests.", "With spin–orbit coupling a gap in r²SCAN is usually too narrow, so it needn't be nearer the real one than the gap without."], "caution": "Some of these results are doubtful; see the notes after them.", "structure": {"cell": {"a": 5.787, "c": 7.201}, "sites": [["Pb", "1a", 0, 0, 0], ["Pb", "1b", "1/3", "2/3", 0.3345], ["Pb", "1c", "2/3", "1/3", 0.6543], ["Zr", "1a", 0, 0, 0.535], ["Zr", "1b", "1/3", "2/3", 0.88], ["Ti", "1c", "2/3", "1/3", 0.2056], ["O", "3d", 0.1593, 0.8407, 0.7409], ["O", "3d", 0.4997, 0.5003, 0.0823], ["O", "3d", 0.8225, 0.1775, 0.3996]], "relaxed_in": "r²SCAN", "starting_structure": "a calculated one from the Materials Project"}, "values": {"largest_longitudinal_e_C_per_m2": 8.58, "largest_longitudinal_d_pC_per_N": null, "largest_shear_d_pC_per_N": null, "size_of_hydrostatic_d_pC_per_N": 16.6, "largest_longitudinal_g_mV_m_per_N": 82.1, "largest_thickness_coupling_k2_percent": 36.7, "largest_shear_thickness_coupling_k2_percent": 76.1, "largest_clamped_film_e31f_C_per_m2": 15.1, "largest_harvesting_figure_GPa": 97.3, "e_C_per_m2": {"e15": -7.65, "e22": -2.71, "e31": -1.92, "e33": -2.39}, "d_pC_per_N": null, "elastic_constants_GPa": {"C11": 233, "C12": 114, "C13": 73.2, "C33": 198, "C44": 18.1, "C14": 14.4}}, "ground_state": {"method": "r²SCAN", "program": "dft", "energy_above_hull_meV_per_atom": 36, "magnetic_order": "none"}, "notes_on_the_results": {"notes": ["Strain coefficients, for a free crystal, as calculated but too unsure to count: d₁₅ = −567, d₂₂ = −90.9, d₃₁ = −3.5 and d₃₃ = −9.5 pC/N.", "The longitudinal e is largest in size along (x, y, z) = (0.00, 0.83, 0.55), at −8.58 C/m². Of that, +0.39 comes from the electrons with the atoms held, and −8.97 from the atoms' shifts.", "A plate's most nearly longitudinal thickness vibration has a coupling k² of up to 36.7%, with the plate's normal along (x, y, z) = (0.00, 0.70, 0.71). Along it, the static permittivity with the cell held is 82.1, and the stiffness against stretching is 148 GPa. A shear thickness vibration's k² is up to 76.1%, with the normal along (x, y, z) = (0.70, 0.70, 0.08). Its motion is along (x, y, z) = (−0.26, 0.18, 0.95), with an e of 7.87 C/m² in size and a stiffness at zero field of 16.0 GPa. The static permittivity along that normal is 138.", "In a film that its substrate holds in the plane, the transverse coefficient e₃₁,f, which is the charge on its faces for a stretch in the plane, is up to 15.08 C/m² in size, with the film's normal along (x, y, z) = (0.95, 0.00, 0.30). With that normal, e₃₁,f is +15.07 C/m² for a stretch along (x, y, z) = (−0.30, −0.07, 0.95), against +3.90 for one across that. Of the +15.07, −0.62 comes from the electrons with the atoms held, and +15.69 from the atoms' shifts. The harvesting figure e₃₁,f²/ε is up to 97.3 GPa, with the normal along (x, y, z) = (0.82, 0.00, 0.57), where e₃₁,f is 12.21 C/m² in size and the film's relative permittivity is 173.", "The strain coefficients d are too unsure to count one by one, since together they would change by more than a quarter with C₁₁, C₂₂, … C₆₆ each 1 GPa stiffer and the vibrations stiffer by their likely error. Most of that change comes from the vibrations, the lowest of which is at 31 cm⁻¹. So stiffened, the largest longitudinal d would be 176 pC/N and the largest shear coefficient would be 379 pC/N. A plate's largest voltage coefficient g is less sensitive, and is 82.1 mV m/N in size, with the field along (x, y, z) = (0.00, 0.49, 0.87). The hydrostatic coefficient, which is the polarisation that an equal pressure on all sides gives, is less sensitive, and is 16.6 pC/N in size. For a field along the polar axis, in whichever sense gives the larger result, the least of the three principal strain coefficients is 3.5 pC/N, so the crystal swells in every direction.", "Those oversensitive figures came out as follows: the largest longitudinal d 274.6 pC/N and the largest shear coefficient 595.8 pC/N.", "The remaining notes are on the crystal's structure and ground state.", "Another structure of this formula, one from the Materials Project in space group Cm, lies 9 meV per atom below the crystal."]}, "run_times": {"this_property": ["r²SCAN DFPT Γ-point phonons, permittivity and Born charges with their ground state (15 atoms, 4×4×4 k-mesh, further k-points of its own for the field's response): 24 s on 16 vCPUs (AMD EPYC 9R45).", "r²SCAN DFPT Γ-point phonons with their ground state (15 atoms, 240 k-points): 3.0 min on 4 vCPUs (AMD EPYC).", "r²SCAN single point with Berry-phase polarisation, 5 runs (15 atoms, 100 k-points): 18 to 29 s each on 4 vCPUs (Intel Xeon), summing to 2.2 min.", "Together these used 27 vCPU-minutes."]}}